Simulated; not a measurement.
{"formula": "VSF3", "space_group": "P2_1/c", "property": "a calculation that gave no result", "of": {"calculation": "magnetocrystalline anisotropy", "settings": {"functional": "r2SCAN", "self-consistent": false}}, "method": {"name": "magnetocrystalline anisotropy, for the crystal as relaxed in r²SCAN+U (U = 1 eV on V)", "program": "dft"}, "notes": ["The remaining notes are on the crystal's structure and ground state.", "In our tests on five chlorides and bromides, the gap in r²SCAN with a U was up to 1.5 eV too narrow. We have tested no fluoride, whose gap may be several eV too narrow.", "r²SCAN+U can choose the wrong magnetic order, or give one to a crystal that really has none."], "caution": "The crystal's structure or ground state is in some doubt; see the notes after the results.", "structure": {"cell": {"a": 6.024, "b": 5.173, "c": 9.86, "beta": 105.87}, "sites": [["V", "4e", 0.1365, 0.1208, 0.393], ["S", "4e", 0.4147, 0.077, 0.0576], ["F", "4e", 0.0645, 0.1033, 0.7629], ["F", "4e", 0.1306, 0.6713, 0.0269], ["F", "4e", 0.3846, -0.0065, 0.3477]], "relaxed_in": "r²SCAN+U (U = 1 eV on V)", "starting_structure": "a calculated one from the Open Quantum Materials Database"}, "ground_state": {"method": "r²SCAN+U", "program": "dft", "energy_above_hull_meV_per_atom": 275, "magnetic_order": "antiferromagnetic"}, "notes_on_the_results": {"notes": ["The anisotropy is not settled, since the spins' response to spin–orbit coupling comes out unstable. An unstable response may be the method's fault, or the calculated collinear order may be no minimum.", "The remaining notes are on the crystal's structure and ground state.", "The crystal's relaxation moved far from the starting structure."]}, "run_times": {"this_calculation": ["r²SCAN single point with force-theorem magnetic anisotropy, stopped by an error, 3 runs (20 atoms, 36 k-points, spin-polarised): 66 s to 1.7 min each on 16 vCPUs (AMD EPYC), summing to 3.9 min."]}}